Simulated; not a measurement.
{"formula": "V3Mo2Ru", "space_group": "P4/mmm", "property": "orbital make-up of the electronic states", "method": {"name": "r²SCAN, with Löwdin's projections of the states", "program": "our DFT code", "known_error": "In our tests on 61 crystals, our DFT code and VASP agreed within 0.05 eV on a centre and 1 point on a share nine times in ten, but another choice of orbitals often changes a share by 10 to 60% of itself, and typically moves a centre by 0.1 eV, or by 0.3 for an early metal's d and 0.7 for a metal's p."}, "notes": ["Our DFT code projects the states on free atoms' orbitals, made orthogonal by Löwdin's method, and our own script averages over energy, so counts and shares are approximate.", "A shell's centre is the mean energy of the middle 80% of its filled states, over all its element's atoms, and its marks are the means around their 10% and 90% points. Its count includes its share of the bonds, so a formally empty shell has one too.", "Energies are from the Fermi level, and states are counted down to −12 eV, or −17 for V 3d and Mo 4d. A shell may have gaps between its marks, so its centre is a mean and needn't be a level. Weight in a distant band can pull a mark far out, and the centre too.", "Densities of states are of both spins, and are converged to about 5%, except beside narrow peaks and in dips. Those at the Fermi level are averaged over about 0.1 eV, so beside a steep edge they take in its tail.", "The rest of the states lies in shells that aren't named, such as most elements' outer s, or in no orbital, as between the atoms. Most metals' empty p shells aren't projected on, so their neighbours' counts and shares take in part of that weight."], "caution": "The crystal's structure or ground state is in some doubt; see the notes after the results.", "structure": {"cell": {"a": 3.03, "c": 9.142}, "sites": [["V", "1a", 0, 0, 0], ["V", "2g", 0, 0, 0.3343], ["Mo", "2h", 0.5, 0.5, 0.1691], ["Ru", "1d", 0.5, 0.5, 0.5]], "relaxed_in": "r²SCAN", "starting_structure": "a calculated one from the Alexandria database"}, "values": {"filled_shells": {"V 3d": {"electrons_per_atom": 3.8, "centre_eV": -2.12, "lower_mark_eV": -4.1, "upper_mark_eV": -0.6}, "Mo 4d": {"electrons_per_atom": 5.4, "centre_eV": -2.43, "lower_mark_eV": -4.2, "upper_mark_eV": -0.8}, "Ru 4d": {"electrons_per_atom": 7.3, "centre_eV": -3.31, "lower_mark_eV": -4.8, "upper_mark_eV": -1.5}}, "states_at_the_fermi_level_per_eV_per_atom": 0.64, "mean_states_per_eV_per_atom_in_ranges_from_the_fermi_level": {"−1.5 to 0 eV": 1.0, "−0.3 to 0 eV": 0.58, "0 to 0.3 eV": 0.62, "0 to 1.5 eV": 1.11}, "shares_at_the_fermi_level_percent": {"V 3d": 44, "Mo 4d": 32, "Ru 4d": 12, "the rest": 13}, "states_at_the_fermi_level_per_eV_per_atom_of_its_element": {"V 3d": 0.56, "Mo 4d": 0.62, "Ru 4d": 0.46}}, "ground_state": {"method": "r²SCAN", "program": "our DFT code", "energy_above_hull_meV_per_atom": 25, "magnetic_order": "none"}, "notes_on_the_results": {"notes": ["Within 1.5 eV of the Fermi level the density of states, per eV and atom and averaged over about 0.1 eV, is highest (1.70) at +1.15 eV. Within 1.5 eV of the Fermi level it is lowest (0.52) at −0.30 eV.", "The remaining notes are on the crystal's structure and ground state.", "Another structure of this formula, one from Alexandria in space group Cmmm, lies 22 meV per atom below the crystal."]}, "run_times": {"this_property": ["Our DFT code, r²SCAN single point with density of states (6 atoms, 576 k-points, 3,872-point k-mesh for the density of states): 47 s on 4 vCPUs (AMD EPYC)."]}}